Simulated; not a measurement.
{"material": "amorphous HfZnO₃ on Si", "family": "amorphous insulators on silicon, germanium and other cubic channels", "design": {"channel": "Si", "host": "Hf", "guest": "Zn", "share": 0.5, "nitrogen": 0}, "what": "one periodic stack of amorphous HfZnO₃ and Si(001), with two interfaces", "formula": "Hf25Zn25O91Si88", "method": "A stack is periodic, with two abrupt interfaces on Si(001), and has no native oxide, interlayer, hydrogen or fixed charge. The insulator has just enough extra anions to take the electrons of the faces' cut bonds. The insulator was melted and quenched between the faces by the learned potential PET-MAD, with every mass set to 25 u, under restraints that keep the channel whole, its back bonds free of anions, the anions apart and the film unpolarised. Then r²SCAN relaxed it for up to about eight steps at one k-point, with the channel's inner planes held, and lined up the two sides by the potentials at their atoms. The insulator's edges are medians over 6 cells of the glass alone, which PET-MAD quenched and r²SCAN relaxed. They are from PBE0 with 1/ε∞ of exact exchange, in one snapshot of PET-MAD's zero-point and 300 K vibrations. The channel's edges are HSE06's at r²SCAN's lattice, with the valence edge raised as spin–orbit coupling raises r²SCAN's. The code is our DFT code, but for the channel's lattice and spin–orbit shift and the glass's ε∞, which are VASP's.", "check_against_measurements": {"summary": "This method failed its check, against internal photoemission from one group on 12 channels and photoemission from seven groups on silicon. Between channels, a change in the insulator's conduction edge over the channel's valence edge was 0.68 eV off (root mean square), where 0.5 was allowed and predicting no change gives 0.70. A change of insulator was 0.69 eV off for electrons, against 0.64, and 0.87 for holes, against 0.92. Without silica, both were about twice as far off as predicting no change. Against internal photoemission, the conduction edges of insulators other than silica lay 0.5 eV too low on silicon, on average, and 0.5 eV too high on germanium. Barriers for holes were 0.7 eV too high on average, and Al₂O₃'s and HfO₂'s on silicon 0.9 to 2.3 eV too high. Nine of the alloy channels weren't compared, SiGe among them. The channel's gap, which the barrier for electrons subtracts, is unchecked, as are the density, the permittivity and the bonds.", "properties": {}}, "caveats": ["The potential feels no long-range field, and it sets where the ions near the interface end up, and so the interface's dipole. Melting eight pairs again in r²SCAN moved their mean barriers by up to 0.7 eV, and the standard errors leave that out.", "A stack has a gap if r²SCAN gives it over 0.3 eV at its one k-point. The others are averaged in, and the mean is unsound if they are the majority.", "By our own rule, a cell is partly crystallised if its cations' strongest Bragg peak is over half a perfect crystal's. Glassy ones have 0.15 to 0.4 of it, and some lie between.", "The hybrid's gaps of these glasses can miss those of real films by about 2 eV either way. Silica's is 9.9 eV against a measured 8.9 (Afanas'ev and Stesmans, 2000)."], "against_photoemission": "This very pair wasn't compared. In the check's Al₂Hf₂O₇ on Si, the insulator's conduction edge over the channel's valence edge is 0.76 eV below one group's measured value, and the barrier for holes is 1.77 eV above one group's measured value. In the check's HfO₂ on Si, the insulator's conduction edge over the channel's valence edge is 0.65 eV below the median of 3 series of measurements (whose values span 0.1 eV), and the barrier for holes is 1.12 eV above the median of 6 series of measurements (whose values span 0.6 eV). In the check's Hf₀.₇Si₀.₃O₂ on Si, the insulator's conduction edge over the channel's valence edge is 0.37 eV below the median of 2 series of measurements (whose values span 0.5 eV), and the barrier for holes is 1.20 eV above the median of 2 series of measurements (whose values span 0.6 eV). In the check's Hf₀.₉Si₀.₁O₂ on Si, the insulator's conduction edge over the channel's valence edge is 0.25 eV below one group's measured value, and the barrier for holes is 0.63 eV above one group's measured value. This design may miss by another amount.", "this_stack": {"electron_barrier_ev": 0.406, "hole_barrier_ev": 3.486, "r2scan_gap_at_one_k_point_ev": 0.928}, "mean_of_all_stacks": {"electron_barrier_ev": 0.668, "hole_barrier_ev": 3.225, "percent_with_a_gap": 100.0}, "partly_crystallised": false, "strongest_bragg_peak_of_the_cations": 0.273, "mean_atom_of_the_channel_faces": {"bonds_to_insulator_anions": 2.0, "bonds_to_insulator_cations": 0.0, "bonds_along_the_face": 0.0, "share_with_under_four_bonds": 0.0}, "largest_force_left_ev_angstrom": 0.114, "quench_ps": 14.7, "structure_from_learned_potential": {"lattice_angstrom": [[10.88, 0.0, 0.0], [0.0, 10.88, 0.0], [0.0, 0.0, 30.681]], "sites_fractional": [["Si", 0.9846, 0.9832, 0.4467], ["Si", 0.2785, 0.2724, 0.4489], ["Si", 0.9806, 0.4735, 0.4431], ["Si", 0.2701, 0.7577, 0.4425], ["Si", 0.4645, 0.9771, 0.452], ["Si", 0.7707, 0.2671, 0.4419], ["Si", 0.4868, 0.4782, 0.4382], ["Si", 0.7777, 0.7725, 0.4472], ["Si", 0.1287, 0.369, 0.4016], ["Si", 0.373, 0.1215, 0.4032], ["Si", 0.1248, 0.8729, 0.4014], ["Si", 0.3773, 0.6223, 0.3967], ["Si", 0.6277, 0.3687, 0.3967], ["Si", 0.8764, 0.1197, 0.4002], ["Si", 0.6232, 0.8794, 0.4063], ["Si", 0.877, 0.6256, 0.4011], ["Si", 0.0021, 0.2466, 0.3559], ["Si", 0.2474, 0.001, 0.3564], ["Si", 0.0011, 0.7496, 0.3556], ["Si", 0.2472, 0.4978, 0.3549], ["Si", 0.4972, 0.2437, 0.3553], ["Si", 0.746, 0.9984, 0.3567], ["Si", 0.5057, 0.7528, 0.3563], ["Si", 0.7503, 0.5027, 0.355], ["Si", 0.125, 0.125, 0.3103], ["Si", 0.375, 0.375, 0.3103], ["Si", 0.125, 0.625, 0.3103], ["Si", 0.375, 0.875, 0.3103], ["Si", 0.625, 0.125, 0.3103], ["Si", 0.875, 0.375, 0.3103], ["Si", 0.625, 0.625, 0.3103], ["Si", 0.875, 0.875, 0.3103], ["Si", 0.0, 0.0, 0.266], ["Si", 0.25, 0.25, 0.266], ["Si", 0.0, 0.5, 0.266], ["Si", 0.25, 0.75, 0.266], ["Si", 0.5, 0.0, 0.266], ["Si", 0.75, 0.25, 0.266], ["Si", 0.5, 0.5, 0.266], ["Si", 0.75, 0.75, 0.266], ["Si", 0.125, 0.375, 0.2216], ["Si", 0.375, 0.125, 0.2216], ["Si", 0.125, 0.875, 0.2216], ["Si", 0.375, 0.625, 0.2216], ["Si", 0.625, 0.375, 0.2216], ["Si", 0.875, 0.125, 0.2216], ["Si", 0.625, 0.875, 0.2216], ["Si", 0.875, 0.625, 0.2216], ["Si", 0.0, 0.25, 0.1773], ["Si", 0.25, 0.0, 0.1773], ["Si", 0.0, 0.75, 0.1773], ["Si", 0.25, 0.5, 0.1773], ["Si", 0.5, 0.25, 0.1773], ["Si", 0.75, 0.0, 0.1773], ["Si", 0.5, 0.75, 0.1773], ["Si", 0.75, 0.5, 0.1773], ["Si", 0.125, 0.125, 0.133], ["Si", 0.375, 0.375, 0.133], ["Si", 0.125, 0.625, 0.133], ["Si", 0.375, 0.875, 0.133], ["Si", 0.625, 0.125, 0.133], ["Si", 0.875, 0.375, 0.133], ["Si", 0.625, 0.625, 0.133], ["Si", 0.875, 0.875, 0.133], ["Si", 0.9961, 0.008, 0.0863], ["Si", 0.2531, 0.2459, 0.089], ["Si", 0.0031, 0.5006, 0.0881], ["Si", 0.2416, 0.7502, 0.0912], ["Si", 0.5065, 0.0006, 0.0888], ["Si", 0.7505, 0.2485, 0.0865], ["Si", 0.4978, 0.504, 0.0872], ["Si", 0.7478, 0.7523, 0.0875], ["Si", 0.1275, 0.3693, 0.0451], ["Si", 0.3877, 0.1293, 0.0455], ["Si", 0.1268, 0.8776, 0.0463], ["Si", 0.3528, 0.6234, 0.0457], ["Si", 0.6279, 0.378, 0.0432], ["Si", 0.8747, 0.1324, 0.0363], ["Si", 0.6247, 0.8781, 0.0411], ["Si", 0.8796, 0.6303, 0.0441], ["Si", 0.994, 0.2821, 0.9937], ["Si", 0.2708, 0.9898, 0.0065], ["Si", 0.9856, 0.7777, 0.0001], ["Si", 0.2615, 0.4677, 0.9964], ["Si", 0.4851, 0.2752, 0.998], ["Si", 0.7706, 0.9796, 0.993], ["Si", 0.4573, 0.7739, 0.0079], ["Si", 0.7735, 0.4875, 0.0009], ["O", 0.3707, 0.8605, 0.458], ["Zn", 0.0513, 0.6149, 0.6982], ["Zn", 0.1865, 0.4029, 0.7778], ["Hf", 0.1462, 0.8878, 0.7813], ["O", 0.1546, 0.9503, 0.6359], ["O", 0.6307, 0.7748, 0.7771], ["O", 0.7329, 0.0153, 0.9428], ["O", 0.2862, 0.7277, 0.7839], ["Hf", 0.3443, 0.6124, 0.8331], ["Hf", 0.9002, 0.5096, 0.5845], ["O", 0.7472, 0.7249, 0.4974], ["O", 0.8444, 0.2676, 0.7111], ["O", 0.4672, 0.4316, 0.6892], ["O", 0.706, 0.8622, 0.6376], ["O", 0.0368, 0.7236, 0.9515], ["Hf", 0.8899, 0.0845, 0.7281], ["O", 0.0523, 0.49, 0.7556], ["O", 0.1928, 0.7242, 0.5766], ["O", 0.4949, 0.6627, 0.9755], ["O", 0.9635, 0.6661, 0.5561], ["O", 0.8498, 0.8661, 0.7164], ["O", 0.5473, 0.2298, 0.9541], ["O", 0.8721, 0.3734, 0.4533], ["O", 0.8987, 0.0696, 0.6605], ["Zn", 0.0684, 0.8757, 0.687], ["O", 0.8196, 0.2078, 0.5929], ["Hf", 0.1122, 0.81, 0.8948], ["O", 0.2476, 0.219, 0.8785], ["O", 0.2162, 0.4662, 0.8391], ["Hf", 0.391, 0.8765, 0.8857], ["O", 0.7743, 0.432, 0.5466], ["O", 0.2833, 0.9466, 0.7413], ["Hf", 0.3533, 0.1341, 0.8311], ["O", 0.9885, 0.5073, 0.8904], ["Zn", 0.6882, 0.5738, 0.5206], ["O", 0.0796, 0.4595, 0.5784], ["Hf", 0.8381, 0.271, 0.8401], ["O", 0.482, 0.2766, 0.8177], ["O", 0.907, 0.9238, 0.5786], ["O", 0.8802, 0.8766, 0.9857], ["O", 0.4893, 0.0383, 0.7832], ["O", 0.0804, 0.7607, 0.7389], ["O", 0.2748, 0.7162, 0.8868], ["O", 0.5702, 0.5909, 0.571], ["O", 0.3841, 0.3787, 0.4568], ["O", 0.4633, 0.7682, 0.8347], ["Hf", 0.5846, 0.6284, 0.922], ["Zn", 0.0939, 0.1551, 0.5284], ["O", 0.7213, 0.0316, 0.7529], ["O", 0.8853, 0.8747, 0.4648], ["O", 0.9031, 0.4105, 0.9836], ["Zn", 0.6346, 0.788, 0.8487], ["O", 0.1666, 0.5081, 0.6716], ["O", 0.3694, 0.8838, 0.9853], ["O", 0.6702, 0.4496, 0.754], ["O", 0.3798, 0.1105, 0.6855], ["Hf", 0.1473, 0.5894, 0.5335], ["Zn", 0.6447, 0.0599, 0.8146], ["Hf", 0.5965, 0.5438, 0.6329], ["O", 0.3049, 0.2945, 0.7537], ["O", 0.0694, 0.0249, 0.7258], ["O", 0.1855, 0.4805, 0.9489], ["O", 0.9629, 0.9472, 0.7925], ["Zn", 0.1325, 0.0965, 0.9207], ["Zn", 0.3336, 0.5264, 0.6649], ["O", 0.0342, 0.512, 0.4896], ["Zn", 0.3214, 0.0123, 0.6319], ["Zn", 0.8294, 0.9925, 0.8887], ["Hf", 0.6842, 0.2555, 0.5494], ["Hf", 0.3284, 0.2863, 0.5604], ["Hf", 0.4264, 0.8552, 0.7736], ["O", 0.4379, 0.8937, 0.6058], ["O", 0.5, 0.8788, 0.7118], ["O", 0.0859, 0.7664, 0.8334], ["Hf", 0.8551, 0.4313, 0.7416], ["O", 0.2435, 0.234, 0.5004], ["O", 0.5504, 0.5375, 0.4813], ["O", 0.6303, 0.3566, 0.6297], ["O", 0.1864, 0.0792, 0.9787], ["O", 0.0351, 0.0439, 0.4906], ["O", 0.475, 0.5354, 0.8804], ["Hf", 0.8417, 0.5523, 0.855], ["O", 0.2299, 0.9367, 0.911], ["O", 0.3781, 0.3777, 0.9861], ["O", 0.1388, 0.2085, 0.585], ["O", 0.0536, 0.2631, 0.9452], ["O", 0.4322, 0.6499, 0.6389], ["O", 0.8668, 0.5909, 0.7114], ["Hf", 0.5688, 0.05, 0.7141], ["Hf", 0.4875, 0.3725, 0.7545], ["Hf", 0.1209, 0.3648, 0.6344], ["O", 0.0054, 0.2574, 0.8629], ["O", 0.2201, 0.6887, 0.4851], ["O", 0.0077, 0.987, 0.8867], ["Hf", 0.8087, 0.7347, 0.6699], ["O", 0.7193, 0.2206, 0.4885], ["O", 0.7245, 0.4089, 0.8681], ["Zn", 0.0587, 0.1011, 0.6324], ["O", 0.7464, 0.9189, 0.8377], ["O", 0.6546, 0.0722, 0.5639], ["O", 0.5476, 0.8093, 0.9114], ["O", 0.306, 0.9402, 0.8268], ["Zn", 0.0432, 0.6422, 0.7881], ["O", 0.867, 0.6746, 0.8048], ["O", 0.506, 0.3209, 0.5477], ["O", 0.1852, 0.1165, 0.7953], ["O", 0.9387, 0.4052, 0.6407], ["O", 0.4061, 0.1466, 0.5975], ["O", 0.8746, 0.4275, 0.8065], ["O", 0.6239, 0.1028, 0.6548], ["Zn", 0.5985, 0.1125, 0.9145], ["Zn", 0.4582, 0.5048, 0.5337], ["Zn", 0.6147, 0.6195, 0.748], ["O", 0.7301, 0.6714, 0.8818], ["Zn", 0.8722, 0.8109, 0.5325], ["O", 0.2927, 0.4709, 0.5434], ["Hf", 0.4829, 0.2558, 0.6528], ["O", 0.4506, 0.5335, 0.7856], ["O", 0.5519, 0.233, 0.7195], ["O", 0.7167, 0.5421, 0.9567], ["Hf", 0.2295, 0.1307, 0.7261], ["Zn", 0.0109, 0.5424, 0.9519], ["O", 0.4814, 0.0349, 0.4991], ["O", 0.464, 0.0514, 0.8775], ["Zn", 0.0535, 0.8185, 0.5973], ["O", 0.3253, 0.3539, 0.6244], ["Hf", 0.7732, 0.0223, 0.6106], ["Hf", 0.8135, 0.8384, 0.7798], ["Zn", 0.4922, 0.0071, 0.5594], ["Zn", 0.8044, 0.2845, 0.6492], ["Zn", 0.0285, 0.092, 0.8273], ["Hf", 0.1372, 0.3657, 0.8907], ["O", 0.9904, 0.7421, 0.6522], ["O", 0.7196, 0.1462, 0.8645], ["O", 0.1343, 0.2215, 0.6784], ["O", 0.7751, 0.5987, 0.6221], ["Zn", 0.5517, 0.3931, 0.8559], ["O", 0.8961, 0.1803, 0.7883], ["Zn", 0.535, 0.8119, 0.6543], ["Zn", 0.3503, 0.7459, 0.5943], ["O", 0.6343, 0.6576, 0.686]]}, "structure_after_r2scan": {"lattice_angstrom": [[10.88, 0.0, 0.0], [0.0, 10.88, 0.0], [0.0, 0.0, 30.681]], "sites_fractional": [["Si", 0.9857, 0.9825, 0.4448], ["Si", 0.2786, 0.2716, 0.4468], ["Si", 0.9804, 0.4736, 0.4417], ["Si", 0.2696, 0.7584, 0.441], ["Si", 0.466, 0.9762, 0.4504], ["Si", 0.7706, 0.2673, 0.4415], ["Si", 0.4871, 0.4778, 0.4369], ["Si", 0.7785, 0.7711, 0.4454], ["Si", 0.1283, 0.3692, 0.401], ["Si", 0.3737, 0.1205, 0.4025], ["Si", 0.1254, 0.8728, 0.4004], ["Si", 0.3769, 0.6222, 0.3962], ["Si", 0.6282, 0.3679, 0.3964], ["Si", 0.8753, 0.1197, 0.3999], ["Si", 0.6235, 0.8782, 0.4057], ["Si", 0.8771, 0.6247, 0.4002], ["Si", 0.0015, 0.2466, 0.3554], ["Si", 0.248, 0.0009, 0.3556], ["Si", 0.0009, 0.7498, 0.355], ["Si", 0.2474, 0.4974, 0.3544], ["Si", 0.4971, 0.2439, 0.3549], ["Si", 0.746, 0.9978, 0.3562], ["Si", 0.5052, 0.7524, 0.3557], ["Si", 0.7501, 0.5018, 0.3545], ["Si", 0.125, 0.125, 0.3103], ["Si", 0.375, 0.375, 0.3103], ["Si", 0.125, 0.625, 0.3103], ["Si", 0.375, 0.875, 0.3103], ["Si", 0.625, 0.125, 0.3103], ["Si", 0.875, 0.375, 0.3103], ["Si", 0.625, 0.625, 0.3103], ["Si", 0.875, 0.875, 0.3103], ["Si", 0.0, 0.0, 0.266], ["Si", 0.25, 0.25, 0.266], ["Si", 0.0, 0.5, 0.266], ["Si", 0.25, 0.75, 0.266], ["Si", 0.5, 0.0, 0.266], ["Si", 0.75, 0.25, 0.266], ["Si", 0.5, 0.5, 0.266], ["Si", 0.75, 0.75, 0.266], ["Si", 0.125, 0.375, 0.2216], ["Si", 0.375, 0.125, 0.2216], ["Si", 0.125, 0.875, 0.2216], ["Si", 0.375, 0.625, 0.2216], ["Si", 0.625, 0.375, 0.2216], ["Si", 0.875, 0.125, 0.2216], ["Si", 0.625, 0.875, 0.2216], ["Si", 0.875, 0.625, 0.2216], ["Si", 0.0, 0.25, 0.1773], ["Si", 0.25, 0.0, 0.1773], ["Si", 0.0, 0.75, 0.1773], ["Si", 0.25, 0.5, 0.1773], ["Si", 0.5, 0.25, 0.1773], ["Si", 0.75, 0.0, 0.1773], ["Si", 0.5, 0.75, 0.1773], ["Si", 0.75, 0.5, 0.1773], ["Si", 0.125, 0.125, 0.133], ["Si", 0.375, 0.375, 0.133], ["Si", 0.125, 0.625, 0.133], ["Si", 0.375, 0.875, 0.133], ["Si", 0.625, 0.125, 0.133], ["Si", 0.875, 0.375, 0.133], ["Si", 0.625, 0.625, 0.133], ["Si", 0.875, 0.875, 0.133], ["Si", 0.9962, 0.0073, 0.0862], ["Si", 0.2538, 0.2458, 0.0887], ["Si", 0.0024, 0.5014, 0.0882], ["Si", 0.2412, 0.75, 0.091], ["Si", 0.5061, 0.0015, 0.0883], ["Si", 0.7497, 0.2495, 0.0864], ["Si", 0.4972, 0.5046, 0.0872], ["Si", 0.747, 0.7536, 0.0871], ["Si", 0.1266, 0.3699, 0.0452], ["Si", 0.3885, 0.1308, 0.0443], ["Si", 0.1263, 0.8774, 0.0457], ["Si", 0.3532, 0.6244, 0.0456], ["Si", 0.627, 0.3794, 0.0427], ["Si", 0.8744, 0.1329, 0.0361], ["Si", 0.6231, 0.8775, 0.0398], ["Si", 0.8799, 0.6314, 0.0436], ["Si", 0.9923, 0.2837, 0.9941], ["Si", 0.27, 0.9908, 0.006], ["Si", 0.9843, 0.7802, 0.9993], ["Si", 0.2608, 0.4699, 0.9973], ["Si", 0.485, 0.2794, 0.9965], ["Si", 0.7707, 0.981, 0.9931], ["Si", 0.4544, 0.7747, 0.0064], ["Si", 0.7726, 0.4894, 0.001], ["O", 0.3701, 0.8612, 0.4562], ["Zn", 0.0495, 0.6124, 0.6967], ["Zn", 0.1854, 0.3989, 0.7791], ["Hf", 0.1426, 0.884, 0.7787], ["O", 0.152, 0.9504, 0.6343], ["O", 0.6293, 0.7797, 0.7769], ["O", 0.7326, 0.0203, 0.9428], ["O", 0.2844, 0.7354, 0.7832], ["Hf", 0.3451, 0.6174, 0.8321], ["Hf", 0.9001, 0.5109, 0.5841], ["O", 0.7474, 0.7229, 0.4956], ["O", 0.8452, 0.2667, 0.7101], ["O", 0.475, 0.4353, 0.6853], ["O", 0.7053, 0.8606, 0.6374], ["O", 0.0344, 0.7275, 0.9501], ["Hf", 0.8918, 0.0864, 0.7291], ["O", 0.0518, 0.488, 0.7554], ["O", 0.191, 0.7237, 0.5756], ["O", 0.4876, 0.6662, 0.972], ["O", 0.9625, 0.6659, 0.5548], ["O", 0.849, 0.862, 0.7173], ["O", 0.5437, 0.2431, 0.9504], ["O", 0.8723, 0.3734, 0.4523], ["O", 0.899, 0.0636, 0.661], ["Zn", 0.0587, 0.8801, 0.6848], ["O", 0.8243, 0.2044, 0.5925], ["Hf", 0.1077, 0.8127, 0.8936], ["O", 0.2487, 0.2236, 0.8803], ["O", 0.2193, 0.4695, 0.8386], ["Hf", 0.387, 0.8809, 0.8867], ["O", 0.7771, 0.4312, 0.5461], ["O", 0.2828, 0.9555, 0.7427], ["Hf", 0.351, 0.1398, 0.833], ["O", 0.9895, 0.5111, 0.8901], ["Zn", 0.6889, 0.5716, 0.5192], ["O", 0.079, 0.4595, 0.5772], ["Hf", 0.8413, 0.2758, 0.8409], ["O", 0.4741, 0.2853, 0.8161], ["O", 0.9047, 0.9217, 0.5771], ["O", 0.8798, 0.8786, 0.9832], ["O", 0.4898, 0.0436, 0.7836], ["O", 0.081, 0.76, 0.7364], ["O", 0.2705, 0.721, 0.8841], ["O", 0.5723, 0.5855, 0.5709], ["O", 0.3842, 0.3777, 0.4546], ["O", 0.4607, 0.7772, 0.8342], ["Hf", 0.585, 0.6296, 0.9214], ["Zn", 0.0959, 0.1528, 0.5269], ["O", 0.7225, 0.0331, 0.7523], ["O", 0.887, 0.8728, 0.4627], ["O", 0.9, 0.4099, 0.9827], ["Zn", 0.6314, 0.7959, 0.8504], ["O", 0.1671, 0.5102, 0.6695], ["O", 0.3673, 0.8847, 0.9829], ["O", 0.6699, 0.4494, 0.7529], ["O", 0.3786, 0.112, 0.684], ["Hf", 0.1475, 0.5893, 0.5318], ["Zn", 0.6434, 0.064, 0.8151], ["Hf", 0.5958, 0.5417, 0.633], ["O", 0.3053, 0.3091, 0.746], ["O", 0.0724, 0.0268, 0.7251], ["O", 0.1852, 0.4846, 0.9493], ["O", 0.9618, 0.955, 0.7902], ["Zn", 0.1291, 0.0996, 0.921], ["Zn", 0.3346, 0.5253, 0.6629], ["O", 0.0344, 0.5118, 0.4884], ["Zn", 0.3196, 0.0132, 0.631], ["Zn", 0.8289, 0.9975, 0.8891], ["Hf", 0.6847, 0.2562, 0.5498], ["Hf", 0.3281, 0.2856, 0.5581], ["Hf", 0.4251, 0.8629, 0.7738], ["O", 0.4368, 0.8951, 0.6052], ["O", 0.4977, 0.883, 0.7116], ["O", 0.0804, 0.7696, 0.8317], ["Hf", 0.855, 0.4297, 0.7416], ["O", 0.2447, 0.2323, 0.4984], ["O", 0.5497, 0.5361, 0.4806], ["O", 0.6315, 0.3526, 0.6259], ["O", 0.1864, 0.0808, 0.9778], ["O", 0.0371, 0.0417, 0.4891], ["O", 0.4779, 0.5417, 0.8768], ["Hf", 0.8417, 0.5572, 0.8552], ["O", 0.2241, 0.9387, 0.9103], ["O", 0.3764, 0.381, 0.985], ["O", 0.1404, 0.209, 0.5832], ["O", 0.0515, 0.2665, 0.9449], ["O", 0.4334, 0.6525, 0.638], ["O", 0.8673, 0.5863, 0.7103], ["Hf", 0.5693, 0.053, 0.7139], ["Hf", 0.4856, 0.3782, 0.7525], ["Hf", 0.1214, 0.3662, 0.6328], ["O", 0.0098, 0.2622, 0.8621], ["O", 0.2163, 0.6925, 0.4839], ["O", 0.0062, 0.9911, 0.8842], ["Hf", 0.8055, 0.7325, 0.6705], ["O", 0.7199, 0.223, 0.4887], ["O", 0.7248, 0.4135, 0.8679], ["Zn", 0.0574, 0.1023, 0.6311], ["O", 0.7452, 0.9243, 0.8379], ["O", 0.6545, 0.0729, 0.5641], ["O", 0.5465, 0.8116, 0.9101], ["O", 0.2996, 0.9503, 0.8273], ["Zn", 0.0391, 0.642, 0.7866], ["O", 0.865, 0.677, 0.8038], ["O", 0.5055, 0.3188, 0.5458], ["O", 0.1889, 0.146, 0.7941], ["O", 0.9397, 0.4054, 0.6399], ["O", 0.4057, 0.1469, 0.5964], ["O", 0.8715, 0.4318, 0.8065], ["O", 0.6247, 0.1029, 0.6548], ["Zn", 0.5985, 0.116, 0.9155], ["Zn", 0.459, 0.5037, 0.5333], ["Zn", 0.6067, 0.6218, 0.749], ["O", 0.7306, 0.677, 0.8812], ["Zn", 0.8726, 0.8108, 0.5301], ["O", 0.2923, 0.4693, 0.5414], ["Hf", 0.4833, 0.2558, 0.6511], ["O", 0.4498, 0.5453, 0.781], ["O", 0.5478, 0.2357, 0.7183], ["O", 0.7157, 0.544, 0.9564], ["Hf", 0.2303, 0.1375, 0.7247], ["Zn", 0.0095, 0.5447, 0.953], ["O", 0.4832, 0.0338, 0.4978], ["O", 0.4644, 0.0538, 0.8778], ["Zn", 0.0506, 0.8162, 0.5961], ["O", 0.3259, 0.3557, 0.6227], ["Hf", 0.7738, 0.0205, 0.6101], ["Hf", 0.8094, 0.8416, 0.7806], ["Zn", 0.4914, 0.0078, 0.5582], ["Zn", 0.8063, 0.2834, 0.6483], ["Zn", 0.0342, 0.0986, 0.826], ["Hf", 0.1379, 0.3704, 0.8924], ["O", 0.9865, 0.7419, 0.6512], ["O", 0.7185, 0.1527, 0.8637], ["O", 0.1323, 0.2207, 0.6761], ["O", 0.7739, 0.5973, 0.6223], ["Zn", 0.5522, 0.3912, 0.8569], ["O", 0.8963, 0.1886, 0.7878], ["Zn", 0.5334, 0.8125, 0.6543], ["Zn", 0.3457, 0.7489, 0.5953], ["O", 0.633, 0.6574, 0.6867]]}, "definitions": "The barrier for holes is the channel's valence edge less the insulator's, and that for electrons is the insulator's conduction edge less the channel's. By our own rule, the glass's valence edge passes over one filled level for every 20 anions, which in oxides usually puts it 0.2 to 0.7 eV under the highest, and with nitrogen can put it further. Its conduction edge passes over up to as many empty levels that are spread over fewer than ten atoms.", "run_times": ["r²SCAN and HSE06 on the channel's crystal in our DFT code (8 atoms): 26 s on 16 vCPUs (Intel Xeon).", "melt, quench and vibrations of the glass with PET-MAD, 6 runs (115 atoms): 2,592 to 3,859 s each on 4 vCPUs (AMD EPYC).", "r²SCAN relaxation of the glass in our DFT code, 6 runs (115 atoms): 152 to 586 s each on 16 vCPUs (AMD EPYC, Intel Xeon).", "levels of the glass in our DFT code, once with HSE06 and twice with dielectric-dependent PBE0, 6 runs (115 atoms): 566 to 1,072 s each on 16 vCPUs (AMD EPYC, Intel Xeon).", "melt and quench of the insulator on the channel with PET-MAD, 10 runs (229 atoms): 698 to 1,132 s each on 16 vCPUs (AMD EPYC, Intel Xeon).", "r²SCAN relaxation of the stack in our DFT code, 10 runs (229 atoms): 133 to 486 s each on 16 vCPUs (AMD EPYC, Intel Xeon)."]}